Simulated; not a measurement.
{"formula": "LaNi10Si2", "space_group": "Immm", "property": "relaxed structure and formation energy", "method": {"name": "r²SCAN", "program": "dft", "known_error": "On magnetic metals in our tests, it missed measured formation enthalpies by 0.08 eV per atom and volumes by 2% on average. Its competing phases and elements may have used any of our builds. Put on one zero, their energies agreed within 0.13 meV per atom in nine of ten, but about one magnetic run in fifty ended in another state."}, "notes": ["A learned potential took the relaxation's first steps, and DFT finished it. No distortion of lower symmetry was looked for, except any that an order of spins or orbitals brings, so the crystal may be unstable against one.", "The hull is built from a list of measured and predicted phases of these elements, in the same method. Most of those were relaxed by a learned potential and then loosely by DFT, which in a few left the potential's cell as it was.", "In our tests the cohesive energies of 22 transition metals missed by 0.4 eV per atom on average, and a compound carries its elements' errors in proportion.", "The states at the Fermi level are averaged over about 0.1 eV.", "A label such as Ni1 counts that element's sites, in the structure's order.", "The formation energy is relative to double hcp La, ferromagnetic fcc Ni and diamond Si."], "caution": "Some of these results are doubtful; see the notes after them.", "values": {"formation_energy_eV_per_atom": -0.317, "energy_above_hull_meV_per_atom": 82, "cohesive_energy_eV_per_atom": 4.92, "band_gap_eV": 0.0, "states_at_fermi_level_per_eV_per_atom": 0.74, "unenhanced_sommerfeld_coefficient_mJ_per_K2_per_mol_of_atoms": 1.73, "density_g_per_cm3": 8.23, "volume_Å3_per_atom": 12.14, "magnetic_order": "ferromagnetic", "kind_of_order_is_decided_in_this_method": false, "net_moment_μB_per_formula_unit": 1.46, "dimensions_of_bonding": 3, "is_polar": false, "nearest_neighbours_Å": {"Ni–Si": 2.32, "Ni–Ni": 2.35, "La–Ni": 2.78}, "neighbours": {"La": "16 Ni at 2.78 to 3.13 Å and 4 Si at 3.20 Å", "Ni1": "2 Si at 2.36 Å, 11 Ni (7 at 2.43 to 2.59 and 4 at 2.90 Å) and 1 La at 2.78 Å", "Ni2": "8 Ni (4 at 2.42, 2 at 2.58 and 2 at 2.59 Å), 2 Si at 2.76 Å and 2 La at 2.91 Å", "Ni3": "11 Ni (7 at 2.38 to 2.58 and 4 at 2.90 Å), 2 Si at 2.50 Å and 1 La at 3.00 Å", "Ni4": "2 Si at 2.32 Å, 8 Ni at 2.35 to 2.53 Å and 2 La at 3.13 Å", "Si": "10 Ni at 2.32 to 2.76 Å and 2 La at 3.20 Å [distorted icosahedron]"}, "lowest_mixture_of_other_formulas": [{"formula": "LaNi9Si2", "space_group": "I4_1/amd", "share_of_atoms": 0.923, "formation_energy_eV_per_atom": -0.432, "structure_is_from": "the Materials Project"}, {"formula": "Ni", "share_of_atoms": 0.077}], "energy_above_that_mixture_meV_per_atom": 82}, "structure": {"cell": {"a": 4.708, "b": 7.994, "c": 8.383}, "sites": [["La", "2a", 0, 0, 0], ["Ni", "4g", 0, 0.3482, 0], ["Ni", "4h", 0, 0.2864, 0.5], ["Ni", "4i", 0, 0, 0.358], ["Ni", "8k", 0.25, 0.25, 0.25], ["Si", "4j", 0.5, 0, 0.2588]], "relaxed_in": "r²SCAN", "before_relaxation": {"source": "a guess, made by putting other elements into a known structure and scaling its cell", "space_group": "Immm", "cell": {"a": 4.799, "b": 8.046, "c": 8.31}, "sites": [["La", "2a", 0, 0, 0], ["Ni", "4g", 0, 0.3478, 0], ["Ni", "4h", 0, 0.3045, 0.5], ["Ni", "4i", 0, 0, 0.3563], ["Ni", "8k", 0.25, 0.25, 0.25], ["Si", "4j", 0.5, 0, 0.2473]]}}, "notes_on_the_results": {"notes": ["Another structure of this formula, one built by analogy with a form of TbNi₁₀Si₂, in space group P4/nmm, lies 40 meV per atom below the crystal. That structure has a formation energy of −0.357 eV per atom and 12.2 Å³ per atom, and is listed with 26 atoms in its primitive cell. On its own mesh of k-points, that structure's gap is zero in r²SCAN.", "The magnetic order is undecided, since the lowest states are too close to rank with confidence. DFT often gives a metal weak moments that the real one lacks, so this one's may not be real."]}, "run_times": {"relaxation_and_ground_state": ["The learned potential PET-OMat, first guess at the structure, which DFT may not use (13 atoms): 12 s on 4 vCPUs (AMD EPYC).", "r²SCAN single point, 2 runs (13 atoms): 22 s (75 k-points, spin-polarised) and 24 s (256 k-points, light settings) on 4 vCPUs (Intel Xeon).", "r²SCAN single point, 19 runs (spin-polarised): from 9 s (13 atoms, 256 k-points, light settings) to 1.9 min (26 atoms, 128 k-points, light settings) on 16 vCPUs, summing to 14 min.", "r²SCAN relaxation, 2 runs (spin-polarised): 38 s (13 atoms, 256 k-points, 6 steps) and 2.7 min (26 atoms, 288 k-points, 4 steps) on 16 vCPUs (Intel Xeon).", "r²SCAN single point with band energies (13 atoms, 576 k-points, bands at 224 k-points, spin-polarised): 60 s on 16 vCPUs (Intel Xeon).", "Together these used 4.8 vCPU-hours."]}}